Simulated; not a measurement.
{"formula": "Ca2CoSi2", "space_group": "C2/m", "property": "magnetic ground state among collinear orders", "method": {"name": "r²SCAN", "program": "dft", "known_error": "On metals of V to Ni other than oxides and halides in our tests, it told rightly whether a magnet has a net moment or is an antiferromagnet in 82 of 96, made strong magnets' net moments 14% too large on average, and gave moments to 13 of 22 that have no magnetic order. Its competing phases and elements may have used any of our builds. Put on one zero, their energies agreed within 0.13 meV per atom in nine of ten, but about one magnetic run in fifty ended in another state."}, "notes": ["The moments are spins alone, and a site's is that within a sphere whose radius is about 0.4 of its atom's shortest bond.", "r²SCAN puts the magnetic metals Cr, Fe and Co too low in energy beside many of their compounds, so one that has been made can seem unstable, most of all where that element is among its competing phases.", "Plain r²SCAN's moments in the antiferromagnetic metals that we tested were about right where the measured ones are large, but 1 to 2 μB too high where those are about 2 μB or less. Plain r²SCAN also gives moments, small or large, to many metals that have no magnetic order."], "caution": "Some of these results are doubtful; see the notes after them.", "values": {"magnetic_order": "antiferromagnetic", "kind_of_order_is_decided_in_this_method": true, "net_moment_μB_per_formula_unit": 0.0, "site_moments_μB": {"Co": [0.92, -0.92]}, "list_of_orders": [{"order": "the ground state's order (spins opposed in half of the Co–Co pairs at 3.03 Å, none at 5.26 Å and all at 6.69 Å)", "energy_meV_per_magnetic_atom": -8.5}, {"order": "spins opposed in half of the Co–Co pairs at 3.03 Å, all at 5.26 Å and 1/3 at 6.69 Å (0.7 μB on Co)", "energy_meV_per_magnetic_atom": -7.2}, {"order": "spins opposed in half of the Co–Co pairs at 3.03 Å, none at 5.26 Å and 2/3 at 6.69 Å (0.7 μB on Co)", "energy_meV_per_magnetic_atom": -6.0}, {"order": "spins opposed in half of the Co–Co pairs at 3.03 Å, all at 5.26 Å and none at 6.69 Å (0.6 μB on Co)", "energy_meV_per_magnetic_atom": -3.9}, {"order": "spins opposed in all of the Co–Co pairs at 3.03 Å, all at 5.26 Å and all at 6.69 Å (0.5 μB on Co)", "energy_meV_per_magnetic_atom": -3.0}, {"order": "no moments", "energy_meV_per_magnetic_atom": 0}]}, "structure": {"cell": {"a": 10.885, "b": 4.177, "c": 10.15, "beta": 120.45}, "sites": [["Ca", "4i", -0.0045, 0, 0.3288], ["Ca", "4i", 0.1878, 0, 0.1046], ["Co", "4i", 0.277, 0, 0.6233], ["Si", "4i", 0.3319, 0, 0.4353], ["Si", "4i", 0.5042, 0, 0.1254]], "relaxed_in": "r²SCAN", "starting_structure": "a guess, made by putting other elements into a structure that a learned potential had relaxed, and scaling its cell"}, "ground_state": {"method": "r²SCAN", "program": "dft", "energy_above_hull_meV_per_atom": 106}, "notes_on_the_results": {"notes": ["By their coarse meshes of k-points, the list's energies can be several meV off.", "Spins are opposed in half of the Co–Co pairs at 3.08 Å and in all at 4.18 Å. The spins form (110) layers 1.7 to 2.1 Å apart, two up and two down. DFT often gives a metal weak moments that the real one lacks, so this one's may not be real.", "This is the lowest state found from 14 collinear starts. The list's distances and energies, per Co, are from rougher runs with fewer k-points, on the structure relaxed from parallel spins. With the two compared states relaxed and with the full k-points, this state lies 13.1 meV per Co below the state without moments. The list leaves out further states, from −0.3 up."]}}